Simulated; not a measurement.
{"formula": "HgZnSe2", "space_group": "Pnma", "property": "electric field gradients and quadrupole couplings", "method": {"name": "r²SCAN+rVV10", "program": "dft", "known_error": "These runs use's own PAW data, which differ from the ground state's."}, "notes": ["The gradients are for atoms at rest. Vzz is the tensor's principal value of largest size. A coupling is the size of eQVzz/h, for the isotope's tabulated quadrupole moment Q (Stone, IAEA, INDC(NDS)-0833, 2021). A site's number counts its element's sites in the structure's order.", "Spin–orbit coupling is left out, which can move the gradients at and beside Hg. In our tests it moved some heavy elements' by next to nothing, and Bi's in Bi₂Se₃ by over half.", "We haven't compared a gradient at Hg with measurement, so the known error doesn't cover it.", "The remaining notes are on the crystal's structure and ground state.", "Without spin–orbit coupling, a narrow gap in r²SCAN+rVV10 of a compound of Sb, Te, Hg or Tl can be too wide as well as too narrow."], "caution": "The crystal's structure or ground state is in some doubt; see the notes after the results.", "structure": {"cell": {"a": 10.637, "b": 4.117, "c": 10.807}, "sites": [["Hg", "4c", 0.1343, 0.25, 0.1026], ["Zn", "4c", 0.0377, 0.25, 0.6283], ["Se", "4c", 0.3684, 0.25, 0.043], ["Se", "4c", 0.5058, 0.25, 0.6544]], "relaxed_in": "r²SCAN+rVV10", "starting_structure": "a calculated one from the Alexandria database"}, "values": {"sites": {"Hg": {"Vzz_1e21_V_per_m2": 46.9, "asymmetry": 0.12, "Vzz_axis": "at 86° to its shortest bond (to Se)", "isotope": "201Hg", "quadrupole_coupling_size_MHz": 439, "highest_NQR_line_MHz": 220}, "Zn": {"Vzz_1e21_V_per_m2": 6.39, "asymmetry": 0.44, "isotope": "67Zn", "quadrupole_coupling_size_MHz": 18.8, "highest_NQR_line_MHz": 5.46}, "Se1": {"Vzz_1e21_V_per_m2": 15.1, "asymmetry": 0.77}, "Se2": {"Vzz_1e21_V_per_m2": -9.23, "asymmetry": 0.34}}}, "ground_state": {"method": "r²SCAN+rVV10", "program": "dft", "energy_above_hull_meV_per_atom": 148, "magnetic_order": "none"}, "notes_on_the_results": {"notes": ["Among the atoms of Hg, Vzz lies along 2 different directions.", "The remaining notes are on the crystal's structure and ground state.", "Another structure of this formula, one from Alexandria in space group I-42d, lies 132 meV per atom below the crystal."]}, "run_times": {"this_property": ["r²SCAN+rVV10 single point with electric field gradients (16 atoms, 84 k-points): 53 s on 4 vCPUs (Intel Xeon)."]}}